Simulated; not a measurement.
{"formula": "Na2CaNpBr8", "space_group": "P2/m", "property": "Bader charges", "method": {"name": "r²SCAN+U (U = 1 eV on Np), with Bader's analysis of the density", "program": "our DFT code", "known_error": "In our tests on over 100 crystals, our DFT code's and VASP's mean charges of an element differed by 0.01 e in the median, and by about 0.3 e at most, in perchlorates, where our DFT code's match a calculation with all the electrons."}, "notes": ["Sites are numbered by element in the order of the structure's list, and are given only where an element's atoms differ by 0.05 e or more.", "A Bader charge is not an oxidation state: in a salt it's usually smaller, and in an alloy it also counts how the atoms share the space.", "Our own script averages the atoms' charges, and gives any maximum of the density on a bond between two like atoms of a non-metal or metalloid to those atoms.", "The values leave out spin–orbit coupling.", "The remaining notes are on the crystal's structure and ground state.", "The ground state's moments on neptunium are the spins alone, without the orbital moments that spin–orbit coupling brings. The real moments on neptunium, and their order, may be quite different, or they may vanish.", "r²SCAN+U can choose the wrong magnetic order, or give one to a crystal that really has none."], "caution": "The crystal's structure or ground state is in some doubt; see the notes after the results.", "values": {"mean_charges_e": {"Na": 0.88, "Ca": 1.58, "Np": 2.2, "Br": -0.69}, "charges_of_unlike_sites_e": {"Br1": -0.82, "Br2": -0.65, "Br3": -0.65}, "mean_basin_volumes_Å3": {"Na": 10.0, "Ca": 14.2, "Np": 19.7, "Br": 42.8}}, "structure": {"cell": {"a": 6.635, "b": 8.666, "c": 6.998, "beta": 93.1}, "sites": [["Na", "2i", 0, 0.2366, 0], ["Ca", "1g", 0.5, 0, 0.5], ["Np", "1h", 0.5, 0.5, 0.5], ["Br", "2m", 0.2389, 0, 0.1751], ["Br", "2n", 0.2444, 0.5, 0.1752], ["Br", "4o", 0.2712, 0.2656, 0.6546]], "relaxed_in": "r²SCAN+U (U = 1 eV on Np)", "starting_structure": "a calculated one from the Alexandria database"}, "ground_state": {"method": "r²SCAN+U", "program": "our DFT code", "energy_above_hull_meV_per_atom": 28, "magnetic_order": "antiferromagnetic", "kind_of_order_is_decided_in_this_method": false}, "notes_on_the_results": {"notes": ["The remaining notes are on the crystal's structure and ground state.", "The magnetic order is undecided, since the lowest states are too close to rank with confidence."]}, "run_times": {"this_property": ["Our DFT code, r²SCAN+U single point with Bader charges (24 atoms, 54 k-points, spin-polarised): 60 s on 16 vCPUs (Intel Xeon)."]}}